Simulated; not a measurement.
{"formula": "Zr4NiSi", "space_group": "I422", "property": "orbital make-up of the electronic states", "method": {"name": "r²SCAN, with Löwdin's projections of the states", "program": "our DFT code", "known_error": "In our tests on 61 crystals, our DFT code and VASP agreed within 0.05 eV on a centre and 1 point on a share nine times in ten, but another choice of orbitals often changes a share by 10 to 60% of itself, and typically moves a centre by 0.1 eV, or by 0.3 for an early metal's d and 0.7 for a metal's p."}, "notes": ["Our DFT code projects the states on free atoms' orbitals, made orthogonal by Löwdin's method, and our own script averages over energy, so counts and shares are approximate.", "A shell's centre is the mean energy of the middle 80% of its filled states, over all its element's atoms, and its marks are the means around their 10% and 90% points. Its count includes its share of the bonds, so a formally empty shell has one too.", "Energies are from the Fermi level, and states are counted down to −12 eV, or −17 for Zr 4d and Si 3p. A shell may have gaps between its marks, so its centre is a mean and needn't be a level. Weight in a distant band can pull a mark far out, and the centre too.", "Densities of states are of both spins, and are converged to about 5%, except beside narrow peaks and in dips. Those at the Fermi level are averaged over about 0.1 eV, so beside a steep edge they take in its tail.", "The rest of the states lies in shells that aren't named, such as most elements' outer s, or in no orbital, as between the atoms. Most metals' empty p shells aren't projected on, so their neighbours' counts and shares take in part of that weight."], "values": {"filled_shells": {"Zr 4d": {"electrons_per_atom": 3.1, "centre_eV": -1.52, "lower_mark_eV": -3.8, "upper_mark_eV": -0.3}, "Ni 3d": {"electrons_per_atom": 8.8, "centre_eV": -2.27, "lower_mark_eV": -3.0, "upper_mark_eV": -1.0}, "Si 3p": {"electrons_per_atom": 3.1, "centre_eV": -2.87, "lower_mark_eV": -4.7, "upper_mark_eV": -1.0}}, "states_at_the_fermi_level_per_eV_per_atom": 0.98, "mean_states_per_eV_per_atom_in_ranges_from_the_fermi_level": {"−1.5 to 0 eV": 1.19, "−0.3 to 0 eV": 0.98, "0 to 0.3 eV": 1.13, "0 to 1.5 eV": 0.78}, "shares_at_the_fermi_level_percent": {"Zr 4d": 72, "Ni 3d": 10, "Si 3p": 4, "the rest": 14}, "states_at_the_fermi_level_per_eV_per_atom_of_its_element": {"Zr 4d": 1.06, "Ni 3d": 0.57, "Si 3p": 0.23}}, "structure": {"cell": {"a": 6.502, "c": 5.371}, "sites": [["Zr", "8j", 0.1604, 0.6604, 0.25], ["Ni", "2a", 0, 0, 0], ["Si", "2b", 0, 0, 0.5]], "relaxed_in": "r²SCAN", "starting_structure": "a calculated one from the Alexandria database"}, "ground_state": {"method": "r²SCAN", "program": "our DFT code", "energy_above_hull_meV_per_atom": 42, "magnetic_order": "none"}, "notes_on_the_results": {"notes": ["Within 1.5 eV of the Fermi level the density of states, per eV and atom and averaged over about 0.1 eV, is highest (1.49) at −0.75 eV. It stays above half of that from −1.63 to +0.58 eV, which reaches beyond those 1.5 eV. Within 1.5 eV of the Fermi level it is lowest (0.46) at +0.85 eV."]}, "run_times": {"this_property": ["Our DFT code, r²SCAN single point with density of states (6 atoms, 9×9×9 k-mesh, 16×16×16 k-mesh for the density of states): 24 s on 16 vCPUs (AMD EPYC)."]}}